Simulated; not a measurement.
{"formula": "HfRhSb", "space_group": "F-43m", "property": "refractive index and optical absorption", "method": {"name": "r²SCAN by independent particles, moved to HSE06's gap, without excitons, local fields, phonons or spin–orbit coupling", "program": "dft", "known_error": "In our tests on 54 crystals with direct gaps over 1.2 eV, it missed the refractive index measured below the gap by 3% on average, while Abbe numbers were about a quarter too high, and absorption near the edge was often only half the measured."}, "notes": ["The onsets share the error of HSE06's gap. In our tests on 13 compounds of Ru, Rh or Os without moments, to which it gave under 2.3 eV, HSE06's gap was always wider than the measured one, by 0.35 eV on average.", "Coordinates of k are in the reciprocal axes of the conventional cell.", "The remaining notes are on the crystal's structure and ground state.", "The gap in r²SCAN is typically 20 to 30% too narrow, by our tests."], "caution": "Some of these results are doubtful; see the notes after them.", "values": {"refractive_index_at_long_wavelengths": 3.76, "electronic_permittivity": 14.1, "refractive_index_at_589_nm": 4.69, "abbe_number": null, "onset_of_direct_absorption_at_1_per_μm_eV": 2.18, "onset_above_band_gap_eV": 0.71, "onset_of_direct_absorption_at_10_per_μm_eV": 2.25, "direct_absorption_at_589_nm_per_μm": 0, "efficiency_of_an_ideal_solar_cell_0.5_μm_thick_by_direct_absorption_percent": 11.6}, "structure": {"cell": {"a": 6.265}, "sites": [["Hf", "4a", 0, 0, 0], ["Rh", "4c", 0.25, 0.25, 0.25], ["Sb", "4b", 0.5, 0.5, 0.5]], "relaxed_in": "r²SCAN", "starting_structure": "a calculated one from the Open Quantum Materials Database"}, "ground_state": {"method": "r²SCAN", "program": "dft", "energy_above_hull_meV_per_atom": 0, "magnetic_order": "none"}, "notes_on_the_results": {"notes": ["Every transition is moved up by 0.25 eV, which makes the least direct gap 2.18 eV, as in HSE06. The band gap in HSE06 is 1.47 eV, and without phonons nothing is absorbed between the two.", "The transition across r²SCAN's least direct gap, at a point near k = (0.13, 0.06, 0), is allowed: its Kane energy 2|p|²/m is 1.32 eV, as a mean over polarisations. Another strong transition lies only 0.13 eV higher, and isn't counted.", "Up to 9 eV, the mean ε₂, smoothed, has peaks of 28 at 3.1 eV, 27 at 3.7 eV, 19 at 5.2 eV and 13 at 6.9 eV.", "The index rises by 0.7801 from 656 to 486 nm, for an Abbe number of 4.7, which doesn't count, since the crystal absorbs at or near those wavelengths.", "Sunlight (AM1.5G) offers 30.1 mA/cm² above the band gap of 1.47 eV, of which a film 500 nm thick on a mirror, with no reflection at its front, absorbs 11.0 by direct transitions. With only the radiative loss of a perfect absorber with that gap, a film's efficiency would be 11.6%. With so indirect a gap a real film also absorbs with a phonon's help, as silicon does, and could be far more efficient.", "The remaining notes are on the crystal's structure and ground state.", "Learned potentials relaxed some other structures of this formula and put them higher, and DFT didn't calculate them, so one may still be lower."]}, "run_times": {"this_property": ["HSE06 single point with band energies (3 atoms, 6×6×6 k-mesh, bands at 1 k-point): 14 s on 16 vCPUs (AMD EPYC).", "r²SCAN single point with independent-particle optics, 2 runs (3 atoms, 7×7×7 k-mesh): 5 s (1 k-point for the optics, 16 empty bands) and 14 s (23 empty bands) on 4 vCPUs (AMD EPYC).", "Together these used 5.0 vCPU-minutes."]}}